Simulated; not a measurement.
{"formula": "V2NiRh", "space_group": "P4/mmm", "property": "magnetic ground state among collinear orders", "method": {"name": "r²SCAN", "program": "dft", "known_error": "On metals of V to Ni other than oxides and halides in our tests, it told rightly whether a magnet has a net moment or is an antiferromagnet in 82 of 96, made strong magnets' net moments 14% too large on average, and gave moments to 13 of 22 that have no magnetic order. Its competing phases and elements may have used any of our builds. Put on one zero, their energies agreed within 0.13 meV per atom in nine of ten, but about one magnetic run in fifty ended in another state."}, "caution": "Some of these results are doubtful; see the notes after them.", "structure": {"cell": {"a": 3.676, "c": 3.699}, "sites": [["V", "2e", 0, 0.5, 0.5], ["Ni", "1a", 0, 0, 0], ["Rh", "1c", 0.5, 0.5, 0]], "relaxed_in": "r²SCAN", "starting_structure": "a calculated one from the Alexandria database"}, "values": {"magnetic_order": "none", "kind_of_order_is_decided_in_this_method": true, "net_moment_μB_per_formula_unit": 0.0, "list_of_orders": [{"order": "spins opposed in all of the V–V pairs at 2.60 Å (0.2 μB on V)", "energy_meV_per_magnetic_atom": -0.5}, {"order": "no moments", "energy_meV_per_magnetic_atom": 0}]}, "ground_state": {"method": "r²SCAN", "program": "dft", "energy_above_hull_meV_per_atom": 36}, "notes_on_the_results": {"notes": ["By their coarse meshes of k-points, the list's energies can be several meV off.", "This is the lowest state found from seven collinear starts. The list's distances and energies, per V, are from rougher runs with fewer k-points, on the structure relaxed from parallel spins. With the two compared states relaxed and with the full k-points, none of them keeps its moments."]}}